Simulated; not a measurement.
{"property": "cleavage", "host": "Mo", "host_structure": "bcc", "plane": "(3 1 1)", "series": ["The cleavage of bcc Mo", "The cleavage of bcc crystals on (3 1 1)"], "definition": "The work of separation is the energy to part the crystal at a cut, per unit area, and so is the sum of the two new faces' energies. The rigid one moves the two sides apart with no atom relaxed, and the traction is its slope with the opening. The cut is the one with the lowest relaxed work that was found in the plane's own cell, and the lowest work also counts any wider cell that was searched. Griffith's toughness is the stress intensity at which a sharp mode-I crack on this plane releases the lowest work, by anisotropic elasticity in plane strain. It is given as a range over the directions of the crack's front. It leaves out lattice trapping and plastic flow, so a ductile metal's real toughness is far higher. The z axis is the plane's normal, so a slab's upper face is (3 1 1).", "method": "r²SCAN in VASP 6.6.1 (a patched build), on 33 atoms that are 15.7 Å thick, in a cell of 4.46 × 7.72 Å at 73°, with about 12.5 Å of vacuum once they're apart. The learned potential PET-MAD ranked 1 cut of the plane's own cell, and searched the lowest for other forms, in 32 relaxations from shakes and bursts of heat. No wider cell was searched. r²SCAN then relaxed the starts that are listed, and every value and structure here is DFT's. No atom was added or removed, and a reconstruction of a longer period would be missed. Proposed forms in which a layer peels off, or a whole dense plane of a clean face slides onto other sites, were left out, since in a metastable crystal they begin another phase. The slab's middle, with 9 of its atoms, was held as in the crystal. The rest was relaxed on 32 k-points, and the energy is on 108 k-points, with Methfessel–Paxton smearing of 0.16 eV and, where its faces differ, a dipole correction. A relaxation had that only if the slab has a gap and its two vacuum levels differ by over 1 eV. The closed cell has the same points in the plane, and its cut was opened by lengthening its third vector, with fewer points along that as it opens, which can move the curve's tail by up to 3% of the work. All values are from plane waves to 600 eV and the PAW dataset Mo_sv_GW. Stresses were corrected for the basis's Pulay stress. Moments, parallel on each face, were tried on any d elements among the atoms that lose bonds. A magnetic state is given if it's over 4 meV lower, so where moments are just setting in, a traction can be too high by a few per cent of the peak. PBEsol and RPBE repeated the key energies, and the traction at r²SCAN's peak, as single points on its structures, strained to their own lattices. The other functionals had the starting moments of r²SCAN's magnetic states, and tried no others. Bader's charges are from critic2. Neighbours are listed out to 3.33 Å, or to 1.22 times the nearest one's distance if that is more, and gaps are those on the k-mesh. There is no spin–orbit coupling, zero-point motion or temperature.", "known_errors": "The main method missed its check against published measurements, most of them taken from abstracts or at second hand: Griffith's toughness was off by 64% (1.3 MPa√m) at the median of 12 measured planes of metallic crystals, and too low in 9, as plastic flow adds to the real one, and the order was right in 60% of the pairs whose measurements differ by over 30%. The plane of lowest toughness was one that is seen to cleave most readily in 36 of 47 crystals. In a sample of planes, a finer k-mesh or a thicker slab moved the work by under 1%, but by 3% where a face reconstructs deeply. Single points in a second code, our DFT code, on the same structures gave most works within 2%, and all within about 4%. With dispersion a slab still attracts its images: twice the vacuum raised such functionals' works by up to 0.013 J/m², which is 3% of a layered crystal's. A harder search of the wider cells was then added wherever a wider form competes, except in metallic elements, but such a plane may have a still lower one. The traction is that of the cut of the lowest rigid work, and on the learned potential another cut's peak is over 10% lower in 4% of planes.", "doubts": ["Some of these results are doubtful; see the notes after them."], "rigid_work_of_separation_J_per_m2": {"r2SCAN": 7.27, "PBEsol": 7.48, "RPBE": 6.35, "r2SCAN+rVV10": null}, "relaxed_work_of_separation_J_per_m2": {"r2SCAN": 6.63, "PBEsol": 6.87, "RPBE": 5.77, "r2SCAN+rVV10": null}, "agreement_on_the_lowest_work": "The methods span 1.1 J/m², or 17% of their mean size.", "peak_traction_GPa": {"r2SCAN": 40.2, "PBEsol": 40.6, "RPBE": 35.4, "r2SCAN+rVV10": null}, "agreement_on_the_traction": "The methods span 5.2 GPa, or 13% of their mean size.", "opening_at_the_peak_r2SCAN_ang": 0.64, "Griffith_toughness_r2SCAN_MPa_sqrt_m": [1.52, 1.53], "stiffness_along_the_normal_r2SCAN_GPa": 449, "cut": {"bonds_broken_in_the_cell": "12 Mo–Mo of 2.73 Å, 10 Mo–Mo of 3.15 Å", "outermost_atoms": "1 Mo on both faces", "gap_between_its_atomic_planes_ang": 0.48, "bonds_broken_per_nm2": 66.8, "rigid_work_per_broken_bond_r2SCAN_eV": 0.68}, "perfect_crystal_r2SCAN": {"space_group": "Im-3m (229)", "conventional_cell_to_which_the_indices_refer": {"a_ang": 3.151}, "atoms": [{"element": "Mo", "neighbours_ang": "8 Mo at 2.729, 6 Mo at 3.151", "bader_charge_e": 0.0}]}, "rigid_opening_r2SCAN": {"columns": ["opening_ang", "energy_J_per_m2", "traction_GPa", "largest_moment_muB"], "rows": ["0 | 0.0 | 0.03 | –", "0.15 | 0.164 | 20.3 | –", "0.3 | 0.566 | 32.1 | –", "0.45 | 1.097 | 38.0 | –", "0.6 | 1.686 | 40.1 | –", "0.64 | 1.846 | 40.2 | –", "0.8 | 2.484 | 39.1 | –", "1.05 | 3.407 | 34.3 | –", "1.4 | 4.455 | 25.8 | –", "1.9 | 5.502 | 16.9 | –", "2.6 | 6.395 | 9.17 | –", "3.6 | 6.979 | 3.4 | –", "apart | 7.269 | – | 0.16"]}, "starts_on_the_coarser_mesh_r2SCAN": [{"start": "the rigid cut", "work_J_per_m2": 6.63, "ended": "as the one given"}, {"start": "a shake of the best", "work_J_per_m2": 6.63}], "relaxed_slab_r2SCAN": {"work_function_eV": 3.86, "outermost_atoms_of_either_face": [{"element": "Mo", "depth_ang": 0.0, "moved_outwards_ang": -0.22, "moved_sideways_ang": 0.03, "neighbours_ang": "1 Mo at 2.508, 3 Mo at 2.599, 1 Mo at 2.971, 2 Mo at 3.191", "bader_charge_e": -0.23}, {"element": "Mo", "depth_ang": 0.42, "moved_outwards_ang": -0.16, "moved_sideways_ang": 0.1, "neighbours_ang": "1 Mo at 2.524, 1 Mo at 2.599, 2 Mo at 2.644, 1 Mo at 2.742, 1 Mo at 3.056, 2 Mo at 3.066", "bader_charge_e": -0.11}, {"element": "Mo", "depth_ang": 0.85, "moved_outwards_ang": -0.12, "moved_sideways_ang": 0.08, "neighbours_ang": "1 Mo at 2.550, 2 Mo at 2.662, 2 Mo at 2.743, 3 Mo at 3.087, 2 Mo at 3.191", "bader_charge_e": -0.06}, {"element": "Mo", "depth_ang": 1.19, "moved_outwards_ang": 0.01, "moved_sideways_ang": 0.04, "neighbours_ang": "2 Mo at 2.599, 2 Mo at 2.716, 1 Mo at 2.745, 2 Mo at 2.764, 2 Mo at 3.066, 2 Mo at 3.113, 1 Mo at 3.177", "bader_charge_e": 0.08}, {"element": "Mo", "depth_ang": 1.64, "moved_outwards_ang": 0.04, "moved_sideways_ang": 0.04, "neighbours_ang": "2 Mo at 2.644, 2 Mo at 2.721, 3 Mo at 2.766, 2 Mo at 3.086, 2 Mo at 3.107, 1 Mo at 3.199", "bader_charge_e": 0.03}], "structure": {"cell_ang": [[4.457, 0.0, 0.0], [2.228, 7.391, 0.0], [0.0, 0.0, 27.7]], "atoms_ang": ["Mo 0.000 -2.714 6.471", "Mo 0.000 -5.279 6.890", "Mo 0.000 -7.986 7.324", "Mo 0.000 -10.710 7.663", "Mo 0.000 -13.394 8.115", "Mo 0.000 -16.127 8.573", "Mo 0.000 -18.861 9.110", "Mo 0.000 -21.544 9.562", "Mo 0.000 -24.215 10.055", "Mo 0.000 -26.893 10.514", "Mo 0.000 -29.571 10.994", "Mo 0.000 -32.249 11.480", "Mo 0.000 -34.938 11.951", "Mo 0.000 -37.625 12.426", "Mo 0.000 -40.313 12.901", "Mo 0.000 -43.000 13.376", "Mo 0.000 -45.688 13.851", "Mo 0.000 -48.375 14.327", "Mo 0.000 -51.063 14.802", "Mo 0.000 -53.750 15.277", "Mo 0.000 -56.438 15.752", "Mo 0.000 -59.127 16.223", "Mo 0.000 -61.805 16.709", "Mo 0.000 -64.483 17.189", "Mo 0.000 -67.160 17.648", "Mo 0.000 -69.831 18.141", "Mo 0.000 -72.515 18.593", "Mo 0.000 -75.248 19.130", "Mo 0.000 -77.982 19.588", "Mo 0.000 -80.665 20.040", "Mo 0.000 -83.389 20.378", "Mo 0.000 -86.096 20.813", "Mo 0.000 -88.661 21.232"]}}, "notes_on_the_results": {"doubts": ["A trial of moments didn't converge, so a lower magnetic state may have been missed.", "From either of two starts, a single point for PBEsol's value kept under half the moments of the state that it repeats, so it may be another magnetic state's.", "From either of two starts, a single point for RPBE's value kept under half the moments of the state that it repeats, so it may be another magnetic state's.", "r²SCAN+rVV10 gave no result. Its run crashed, or ran out of time or memory.", "r²SCAN gave the host's atoms at the faces moments of up to 0.16 μB, though the crystal isn't a magnet. It tends to overstate metals' magnetism."]}, "run_times": ["r²SCAN relaxation of the crystal, in VASP (1 atoms): 178 s on 16 vCPUs (AMD EPYC).", "a search of cuts and their faces on the learned potential PET-MAD (33 atoms): 192 s on 16 vCPUs (AMD EPYC).", "r²SCAN relaxation of a slab, in VASP (33 atoms): 7,584 s on 32 vCPUs (Intel Xeon).", "r²SCAN trial of moments, in VASP (33 atoms): 3,790 s on 32 vCPUs (Intel Xeon).", "r²SCAN relaxation of a slab, from a shake, in VASP (33 atoms): 8,796 s on 32 vCPUs (AMD EPYC).", "r²SCAN single point of the closed cell, in VASP (33 atoms): 5,421 s on 32 vCPUs (AMD EPYC).", "r²SCAN single point of a slab, in VASP, 2 runs (33 atoms): 3,335 to 12,542 s each on 32 vCPUs (AMD EPYC, Intel Xeon).", "r²SCAN single point of a partly opened cut, in VASP, 11 runs (33 atoms): 2,710 to 28,815 s each on 32 vCPUs (AMD EPYC, Intel Xeon).", "PBEsol relaxation of the crystal, in VASP (1 atoms): 78 s on 16 vCPUs (AMD EPYC).", "PBEsol single point of the closed cell, in VASP (33 atoms): 2,620 s on 32 vCPUs (Intel Xeon).", "PBEsol single point of a slab, in VASP, 3 runs (33 atoms): 2,366 to 7,422 s each on 32 vCPUs (AMD EPYC, Intel Xeon).", "PBEsol single point of a partly opened cut, in VASP (33 atoms): 3,072 s on 32 vCPUs (AMD EPYC).", "RPBE relaxation of the crystal, in VASP (1 atoms): 36 s on 16 vCPUs (AMD EPYC).", "RPBE single point of the closed cell, in VASP (33 atoms): 3,478 s on 32 vCPUs (AMD EPYC).", "RPBE single point of a slab, in VASP, 3 runs (33 atoms): 2,130 to 9,097 s each on 32 vCPUs (AMD EPYC).", "RPBE single point of a partly opened cut, in VASP (33 atoms): 2,829 s on 32 vCPUs (AMD EPYC).", "r²SCAN+rVV10 single point of the closed cell, in VASP (33 atoms): 2,527 s on 32 vCPUs (Intel Xeon).", "r²SCAN+rVV10 single point of a slab, in VASP (33 atoms): 3,760 s on 32 vCPUs (Intel Xeon).", "a single point, in VASP, with no result as it passed its time limit: 36,004 s on 32 vCPUs (AMD EPYC).", "r²SCAN+rVV10 single point of a partly opened cut, in VASP (33 atoms): 4,029 s on 32 vCPUs (AMD EPYC).", "r²SCAN phonons and stiffness of the unstrained crystal, in VASP (32 atoms): 2,504 s on 32 vCPUs (Intel Xeon)."]}